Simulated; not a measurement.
{"series": "Decomposition of AlF(L)2 in the gas", "what_changes": "the ligand L", "about": "These values are gathered from the members' own records, and the series may have further members that aren't given here. A pair of members is compared in the methods that have both. The methods disagree on it if two put it in opposite orders, each by more than any stated margin, and it's otherwise too close to tell if one is within that margin. Signs are counted likewise. A percentage is null where the mean size is within the margin. Agreement between methods doesn't show that they're right.", "quantities": [{"quantity": "log10 of the forward rate per second of the first step of decomposition, or of a ceiling on it, at 300 °C", "methods_and_checks": ["Single points in Gaussian bases in the DFT code, on PBE0-D3(BJ) structures, for the single steps that a search with the learned potential OrbMol-v2 found likeliest. Saddles have transition-state theory's rates, and bonds that break without one a ceiling, from rejoining at every collision. The rates are for 10 Pa of the vapour in 100 Pa of N2, and are forward ones alone, so less is lost where the products rejoin. Surfaces, chains and routes of several steps aren't counted, and can be far faster. Against 5 measured rates of silanes' and aluminium alkyls' eliminations at high pressure, the rates were off by a mean factor of 18.1 in ωB97M-V, 19.8 in PBE0-D3(BJ) and 86.0 in r²SCAN-D4. As free-energy barriers, in ωB97M-V, 8 differences between them of over 0.2 eV (0.68 on average) were 29% off, and 100% had the right sign. So ωB97M-V missed our pass mark (tenfold, with differences under 50% off and 85% right in sign). No transition metal's rate was checked, nor the slowing at low pressure."], "members": [{"member": "Al(C2H5)2F", "note": "In ωB97M-V at 300 °C the fastest is Al(C2H5)2F → AlH(C2H5)F + C2H4, which has the rate of its saddle. It's for single molecules, with no oligomer counted.", "ωB97M-V": -0.8, "PBE0-D3(BJ)": -0.1, "r²SCAN-D4": 1.0, "ωB97M(2)": -1.3, "CCSD(T)": -1.0}, {"member": "Al(CH3)2F", "note": "In ωB97M-V at 300 °C the fastest is Al(CH3)2F → Al(CH3)F + CH3, which has only a ceiling. It's for single molecules, with no oligomer counted. Its own record has doubts.", "ωB97M-V": -14.7, "PBE0-D3(BJ)": -12.6, "r²SCAN-D4": -11.5, "ωB97M(2)": -14.2, "CCSD(T)": -13.7}, {"member": "Al(CH3CH(CH2)CH3)2F", "note": "In ωB97M-V at 300 °C the fastest is Al(CH3CH(CH2)CH3)2F → AlH(CH3CH(CH2)CH3)F + CH3C(CH2)CH3, which has the rate of its saddle. It's for single molecules, with no oligomer counted.", "ωB97M-V": 1.8, "PBE0-D3(BJ)": 2.5, "r²SCAN-D4": 3.8, "ωB97M(2)": 1.5, "CCSD(T)": 1.4}, {"member": "Al(N(CH3)2)2F", "note": "In ωB97M-V at 300 °C the fastest is Al(N(CH3)2)2F → AlH(N(CH3)2)F + CH3NCH2, which has the rate of its saddle. It's for single molecules, with no oligomer counted.", "ωB97M-V": -2.5, "PBE0-D3(BJ)": -1.9, "r²SCAN-D4": -0.9, "ωB97M(2)": -2.9, "CCSD(T)": -2.8}, {"member": "AlCl2F", "note": "In ωB97M-V at 300 °C the fastest is AlCl2F → AlClF + Cl, which has only a ceiling. It's for single molecules, with no oligomer counted.", "ωB97M-V": -30.7, "PBE0-D3(BJ)": -29.0, "r²SCAN-D4": -29.5, "ωB97M(2)": -29.8, "CCSD(T)": -30.0}, {"member": "AlFI2", "note": "In ωB97M-V at 300 °C the fastest is AlFI2 → AlFI + I, which has only a ceiling. It's for single molecules, with no oligomer counted.", "ωB97M-V": -16.2, "PBE0-D3(BJ)": -16.0, "r²SCAN-D4": -15.8, "ωB97M(2)": -16.8, "CCSD(T)": -16.9}, {"member": "AlH2F", "note": "In ωB97M-V at 300 °C the fastest is AlH2F → AlH + HF, which has the rate of its saddle. It's for single molecules, with no oligomer counted. Its own record has doubts.", "ωB97M-V": -18.1, "PBE0-D3(BJ)": -17.0, "r²SCAN-D4": -17.0, "ωB97M(2)": -18.8, "CCSD(T)": -18.7}], "agreement": {"margin": 0.5, "all methods": {"on_each_member's_sign": {"agree": 6, "disagree": 1}, "on_each_pair's_order": {"agree": 21, "disagree": 0}}, "PBE0-D3(BJ) against ωB97M-V": {"on_each_member's_sign": {"agree": 6, "disagree": 0, "too_close_to_tell": 1}, "on_each_pair's_order": {"agree": 21, "disagree": 0}, "mean_difference": 1.01, "mean_absolute_difference_as_percent_of_the_mean_size": 8.4, "mean_absolute_difference_in_changes_between_members_as_percent_of_their_mean_size": 5.7}, "r²SCAN-D4 against ωB97M-V": {"on_each_member's_sign": {"agree": 6, "disagree": 1}, "on_each_pair's_order": {"agree": 21, "disagree": 0}, "mean_difference": 1.61, "mean_absolute_difference_as_percent_of_the_mean_size": 13.3, "mean_absolute_difference_in_changes_between_members_as_percent_of_their_mean_size": 7.4}, "ωB97M(2) against ωB97M-V": {"on_each_member's_sign": {"agree": 7, "disagree": 0}, "on_each_pair's_order": {"agree": 21, "disagree": 0}, "mean_difference": -0.157, "mean_absolute_difference_as_percent_of_the_mean_size": 4.6, "mean_absolute_difference_in_changes_between_members_as_percent_of_their_mean_size": 4.9}, "CCSD(T) against ωB97M-V": {"on_each_member's_sign": {"agree": 7, "disagree": 0}, "on_each_pair's_order": {"agree": 21, "disagree": 0}, "mean_difference": -0.0714, "mean_absolute_difference_as_percent_of_the_mean_size": 4.6, "mean_absolute_difference_in_changes_between_members_as_percent_of_their_mean_size": 5.4}}}]}